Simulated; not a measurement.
{"material": "amorphous SiO₂/largely crystalline HfO₂ with an oxide layer of 75% Tb and 25% Pr", "family": "dipole layers between amorphous silica and largely crystalline hafnia", "design": {"dopant": "Pr", "codopant": "Tb", "share": 75}, "added_cations_1e14_per_cm2": {"Pr": 1.81, "Tb": 5.44}, "method": "Learned potentials made this structure. NEP89 quenched the two films, and PET-MAD relaxed them, and then, with every mass set to 25 u, melted the middle of the stack at 5000 K, held it at 3200 K for 4.5 ps, cooled it to 1400 K in 9 ps and then to 100 K, and relaxed it. r²SCAN in our DFT code at 500 eV (PAW, Γ point, dipole correction) then relaxed it for up to 12 steps, towards 0.12 eV/Å. Atoms tagged 0 stayed where the potentials put them, and those tagged 2 moved as one body. The undoped stacks' and crystalline oxides' values were calculated beforehand in our DFT code, with the same PAW files. A threshold shift is the vacuum step of a blank, which is the same stack with a layer of HfO₂, less this stack's. The learned potential is poor for open 4f shells, so it melted La in place of Pr, and only the DFT relaxation tells the two apart. There Pr is trivalent, with its 4f electrons held in the core, so their levels are left out of the gap. The learned potential is poor for open 4f shells, so it melted Y in place of Tb, and only the DFT relaxation tells the two apart. There Tb is trivalent, with its 4f electrons held in the core, so their levels are left out of the gap.", "check_against_measurements": "This method missed its check: for six elements, differences between mean shifts were 0.32 V off, where 0.25 was allowed and predicting no change gives 0.44. That supports a large change's direction, and not its size. The other quantities are unchecked. No measured shift was compared for Pr. No measured shift was compared for Tb.", "limits": "There is no silicon channel, gate metal or fixed charge, and the layer was put at the interface by hand. The potentials have no explicit long-range electrostatics. PET-MAD's energies favour large dipoles more than r²SCAN's do, so it probably exaggerates differences between layers. The slab's free faces can set its gap. The melt's height is fixed by an assumed volume for each oxide, which the added thickness mostly repeats.", "note": "This is one small glass. Its step scatters from glass to glass by 0.6 to 1.2 V, depending on the layer, so only the mean of many is a prediction. A state's shares are as our DFT code divides it among the atoms, and another division would give other shares.", "caution": "Some of these results are doubtful; see the notes after them.", "zero_of_the_shifts": "The blank only adds HfO₂ to HfO₂, which should shift nothing, yet its vacuum step lies 0.26 ± 0.05 V from that of the stack with no layer, for an unknown cause. So the zero of these shifts is unsure by about that much, and those from the blank were mostly more negative than the measured ones.", "threshold_shift_of_all_cells_V": {"mean": -0.464, "standard_error": 0.074, "cells": 128, "mean_from_the_stack_with_no_layer": -0.199}, "r2SCAN": {"vacuum_step_hafnia_less_silica_eV": -1.894, "slab_gap_eV": 3.491, "highest_filled_state_shares": {"Si": 0.01, "O": 0.94, "Hf": 0.01, "Pr": 0.02, "Tb": 0.02}, "lowest_empty_state_shares": {"Si": 0.0, "O": 0.4, "Hf": 0.6, "Pr": 0.0, "Tb": 0.0}, "threshold_shift_V": 0.501, "largest_force_left_eV_per_angstrom": 0.079, "dopants": {"Pr": {"effective_coordination_number": 5.56, "oxygen_bond_angstrom": 2.417, "share_of_its_oxygens_on_Si": 0.42, "share_of_its_oxygens_on_Hf": 0.42}, "Tb": {"effective_coordination_number": 4.73, "oxygen_bond_angstrom": 2.224, "share_of_its_oxygens_on_Si": 0.39, "share_of_its_oxygens_on_Hf": 0.48}}, "Si_O_Si_bridges": 41, "oxygens_on_one_Si": 13, "O_O_bonds": 0}, "structure_from_the_learned_potentials": {"cell_angstrom": [10.5, 10.5, 29.0], "elements": "Si O O O O O O O O O Si Si O Si O O O O O Si O O Si Si Si O O Si O O O O O Si Si Si Si O O O Si O Si O O Si O Si O O O O O O O Si Si O O Si O Si Si O O Si O O O O O Si Hf Hf O Hf Hf O O O Hf O Hf O O O O O O O O O O O Hf Hf O O O O O O O O O O O Hf O O O Hf O Hf Hf O Hf O O Hf O Hf Hf O O Hf O O Hf O O Hf Hf O Hf O O O Hf O Hf O O Hf O Pr Tb Tb O O O O O Tb Tb O O O O Tb Pr O Tb O", "tags": "01001000000011111010000110011010001111010101011010101011001001100001111011121212221222222221112211222112122112121211121212221112211121211112122111111111111111111111", "positions_angstrom": [[1.001, 0.464, 6.168], [0.743, 9.006, 9.809], [0.733, 9.462, 5.541], [10.414, 1.648, 5.827], [2.505, 0.778, 11.65], [9.079, 9.995, 8.505], [3.467, 5.588, 7.38], [7.79, 6.24, 5.18], [2.524, 7.428, 5.555], [0.857, 7.606, 7.493], [3.625, 1.691, 6.632], [9.263, 5.832, 5.763], [2.627, 6.633, 14.521], [5.204, 2.751, 16.866], [9.514, 4.8, 11.738], [7.462, 8.707, 13.182], [5.364, 6.959, 9.51], [1.061, 4.887, 7.73], [1.332, 3.098, 11.172], [0.24, 6.236, 8.123], [2.949, 3.075, 7.118], [9.174, 3.035, 7.86], [0.988, 7.881, 5.89], [7.077, 8.233, 11.71], [2.708, 3.964, 11.179], [4.939, 6.402, 5.232], [7.831, 2.153, 5.802], [3.179, 5.235, 13.835], [2.649, 5.233, 12.207], [4.55, 7.909, 7.312], [4.821, 1.25, 10.374], [6.599, 3.22, 7.86], [0.977, 0.293, 7.774], [2.572, 4.368, 7.993], [8.919, 5.749, 10.601], [0.104, 10.304, 9.057], [1.195, 7.74, 10.69], [7.416, 9.225, 10.426], [10.41, 6.859, 5.17], [5.34, 1.413, 17.866], [3.802, 6.824, 6.347], [7.878, 2.529, 10.184], [9.294, 2.764, 6.236], [8.194, 4.94, 9.412], [5.089, 1.95, 5.964], [4.428, 7.957, 10.406], [2.907, 4.321, 9.587], [7.906, 3.385, 8.837], [4.748, 5.036, 13.991], [3.947, 0.714, 7.865], [4.764, 0.814, 13.065], [9.305, 6.053, 7.387], [0.211, 0.974, 10.165], [6.349, 5.993, 7.342], [0.026, 1.486, 12.688], [4.035, 1.416, 11.783], [7.565, 9.588, 8.836], [6.233, 4.165, 5.405], [0.613, 7.504, 12.115], [6.339, 5.727, 5.735], [6.504, 0.295, 8.61], [4.935, 0.302, 9.09], [1.058, 1.502, 11.474], [2.498, 0.951, 5.72], [7.126, 8.416, 7.817], [6.422, 2.822, 6.273], [9.533, 4.225, 5.51], [0.009, 6.467, 9.771], [2.824, 7.529, 10.521], [3.873, 3.042, 11.816], [4.419, 9.365, 9.623], [5.906, 7.376, 8.047], [1.825, 2.666, 19.702], [8.664, 2.734, 19.691], [8.232, 3.211, 14.077], [8.771, 7.002, 23.401], [5.306, 7.958, 19.738], [1.767, 8.257, 21.817], [3.41, 6.887, 20.057], [1.77, 0.282, 22.011], [3.52, 9.669, 22.3], [5.269, 8.257, 21.819], [7.124, 5.585, 18.228], [0.023, 5.853, 23.824], [3.52, 3.046, 23.772], [8.77, 5.53, 22.015], [0.02, 8.292, 23.773], [5.268, 3.006, 21.815], [7.016, 3.045, 23.771], [7.019, 8.295, 23.776], [3.521, 0.606, 23.825], [8.6, 1.43, 18.02], [3.529, 4.125, 20.214], [5.155, 6.445, 18.319], [3.52, 4.418, 22.3], [0.02, 9.667, 22.303], [0.102, 6.814, 19.819], [1.891, 6.596, 17.894], [0.02, 3.044, 23.77], [7.019, 0.605, 23.83], [1.77, 3.007, 21.815], [7.119, 6.916, 19.78], [0.02, 4.126, 20.021], [3.52, 5.855, 23.828], [0.068, 7.84, 15.389], [8.769, 8.257, 21.819], [5.272, 0.281, 22.011], [0.0, 0.335, 18.111], [1.948, 4.008, 18.159], [5.269, 5.532, 22.012], [0.004, 1.626, 19.69], [7.019, 9.668, 22.305], [7.119, 9.374, 20.1], [1.771, 7.002, 23.399], [5.299, 2.684, 19.793], [6.906, 6.111, 16.359], [7.06, 0.004, 18.263], [8.769, 0.281, 22.016], [4.899, 3.878, 18.025], [5.27, 1.752, 23.399], [5.275, 9.36, 18.327], [8.77, 1.753, 23.4], [5.269, 7.002, 23.401], [7.018, 5.856, 23.825], [1.942, 1.37, 18.043], [3.48, 10.482, 18.314], [3.607, 1.561, 19.853], [0.02, 0.605, 23.826], [1.771, 1.754, 23.398], [8.493, 6.198, 14.204], [0.028, 9.39, 20.156], [1.684, 8.045, 19.713], [7.018, 4.418, 22.3], [6.955, 1.544, 19.872], [0.021, 4.418, 22.3], [4.038, 2.291, 15.872], [6.919, 4.127, 20.074], [8.635, 4.066, 18.149], [8.894, 8.042, 19.65], [1.772, 5.532, 22.009], [10.5, 5.26, 18.261], [3.516, 8.296, 23.77], [8.769, 3.007, 21.817], [3.461, 5.451, 18.671], [7.96, 6.894, 11.193], [8.257, 8.089, 15.424], [5.053, 0.269, 15.096], [6.799, 4.892, 14.558], [5.394, 8.023, 11.728], [6.587, 3.148, 16.183], [6.869, 10.223, 16.224], [8.932, 6.613, 18.025], [3.488, 9.852, 16.276], [2.038, 8.04, 16.075], [1.743, 2.828, 16.144], [8.878, 9.373, 18.055], [0.005, 4.296, 16.395], [3.414, 9.4, 20.082], [0.058, 1.3, 16.317], [8.872, 2.748, 16.136], [0.172, 5.932, 13.792], [2.157, 4.123, 14.477], [8.859, 2.693, 12.089], [1.618, 9.322, 18.072]]}, "structure_after_r2SCAN": {"cell_angstrom": [10.5, 10.5, 29.0], "elements": "Si O O O O O O O O O Si Si O Si O O O O O Si O O Si Si Si O O Si O O O O O Si Si Si Si O O O Si O Si O O Si O Si O O O O O O O Si Si O O Si O Si Si O O Si O O O O O Si Hf Hf O Hf Hf O O O Hf O Hf O O O O O O O O O O O Hf Hf O O O O O O O O O O O Hf O O O Hf O Hf Hf O Hf O O Hf O Hf Hf O O Hf O O Hf O O Hf Hf O Hf O O O Hf O Hf O O Hf O Pr Tb Tb O O O O O Tb Tb O O O O Tb Pr O Tb O", "tags": "01001000000011111010000110011010001111010101011010101011001001100001111011121212221222222221112211222112122112121211121212221112211121211112122111111111111111111111", "positions_angstrom": [[1.001, 0.464, 6.168], [0.774, 8.992, 9.764], [0.733, 9.462, 5.541], [10.414, 1.648, 5.827], [2.574, 0.706, 11.472], [9.079, 9.995, 8.505], [3.467, 5.588, 7.38], [7.79, 6.24, 5.18], [2.524, 7.428, 5.555], [0.857, 7.606, 7.493], [3.625, 1.691, 6.632], [9.263, 5.832, 5.763], [2.378, 6.644, 14.279], [4.831, 2.674, 16.417], [9.555, 4.798, 11.634], [7.488, 8.754, 13.097], [5.352, 6.994, 9.51], [1.061, 4.887, 7.73], [1.244, 2.996, 11.046], [0.24, 6.236, 8.123], [2.949, 3.075, 7.118], [9.174, 3.035, 7.86], [0.988, 7.881, 5.89], [7.097, 8.221, 11.663], [2.584, 3.922, 11.102], [4.939, 6.402, 5.232], [7.831, 2.153, 5.802], [2.904, 5.244, 13.633], [2.431, 5.246, 12.011], [4.55, 7.909, 7.312], [4.828, 1.432, 10.231], [6.599, 3.22, 7.86], [0.977, 0.293, 7.774], [2.572, 4.368, 7.993], [8.942, 5.769, 10.526], [0.097, 10.285, 9.048], [1.218, 7.784, 10.719], [7.411, 9.226, 10.406], [10.41, 6.859, 5.17], [4.976, 1.319, 17.404], [3.802, 6.824, 6.347], [7.875, 2.483, 10.14], [9.294, 2.764, 6.236], [8.164, 4.934, 9.393], [5.089, 1.95, 5.964], [4.444, 7.994, 10.425], [2.908, 4.276, 9.558], [7.906, 3.385, 8.837], [4.45, 5.011, 13.81], [3.947, 0.714, 7.865], [4.836, 0.81, 12.844], [9.305, 6.053, 7.387], [0.122, 0.878, 10.255], [6.349, 5.993, 7.342], [0.264, 1.432, 12.811], [4.049, 1.454, 11.636], [7.565, 9.588, 8.836], [6.233, 4.165, 5.405], [0.54, 7.556, 12.092], [6.339, 5.727, 5.735], [6.504, 0.295, 8.61], [4.948, 0.339, 9.07], [1.119, 1.399, 11.468], [2.498, 0.951, 5.72], [7.126, 8.416, 7.817], [6.422, 2.822, 6.273], [9.533, 4.225, 5.51], [-0.03, 6.463, 9.748], [2.843, 7.583, 10.566], [3.736, 3.041, 11.813], [4.45, 9.436, 9.706], [5.906, 7.376, 8.047], [1.44, 2.578, 19.249], [8.29, 2.603, 19.272], [8.072, 3.086, 13.696], [8.374, 6.864, 22.959], [4.895, 7.841, 19.301], [1.371, 8.119, 21.374], [3.022, 6.743, 19.628], [1.374, 0.144, 21.569], [3.123, 9.531, 21.858], [4.873, 8.119, 21.376], [6.705, 5.426, 17.833], [-0.374, 5.715, 23.382], [3.123, 2.908, 23.329], [8.374, 5.392, 21.572], [-0.376, 8.155, 23.331], [4.872, 2.868, 21.373], [6.619, 2.907, 23.328], [6.623, 8.157, 23.334], [3.125, 0.468, 23.383], [8.227, 1.272, 17.673], [3.15, 4.013, 19.753], [4.754, 6.37, 17.86], [3.124, 4.28, 21.858], [-0.376, 9.529, 21.86], [-0.293, 6.68, 19.397], [1.496, 6.504, 17.494], [-0.376, 2.906, 23.327], [6.622, 0.467, 23.387], [1.374, 2.869, 21.373], [6.707, 6.796, 19.352], [-0.358, 4.007, 19.566], [3.124, 5.717, 23.385], [-0.282, 7.715, 15.184], [8.373, 8.119, 21.376], [4.875, 0.143, 21.568], [-0.386, 0.189, 17.753], [1.577, 3.893, 17.69], [4.872, 5.394, 21.569], [-0.374, 1.514, 19.303], [6.623, 9.53, 21.862], [6.721, 9.242, 19.69], [1.375, 6.864, 22.956], [4.922, 2.579, 19.35], [6.536, 5.862, 15.964], [6.694, -0.126, 17.907], [8.372, 0.143, 21.573], [4.628, 3.819, 17.576], [4.874, 1.615, 22.956], [4.874, 9.271, 17.921], [8.373, 1.615, 22.958], [4.873, 6.865, 22.958], [6.622, 5.718, 23.382], [1.534, 1.265, 17.645], [3.088, 10.401, 17.933], [3.236, 1.458, 19.417], [-0.376, 0.467, 23.383], [1.375, 1.616, 22.956], [8.188, 6.092, 13.895], [-0.366, 9.257, 19.728], [1.297, 7.899, 19.288], [6.622, 4.28, 21.858], [6.551, 1.429, 19.475], [-0.376, 4.28, 21.857], [3.61, 2.24, 15.491], [6.525, 4.01, 19.655], [8.238, 3.915, 17.723], [8.502, 7.878, 19.232], [1.376, 5.394, 21.566], [10.112, 5.142, 17.801], [3.12, 8.158, 23.328], [8.373, 2.869, 21.374], [3.074, 5.35, 18.207], [7.972, 6.901, 11.114], [7.932, 7.927, 15.225], [4.821, 0.213, 14.865], [6.547, 4.732, 14.097], [5.419, 7.996, 11.739], [6.205, 2.888, 15.642], [6.595, 10.042, 15.908], [8.524, 6.467, 17.61], [3.108, 9.874, 15.908], [1.704, 8.068, 15.717], [1.357, 2.617, 15.653], [8.5, 9.217, 17.67], [-0.383, 4.173, 15.959], [3.032, 9.264, 19.675], [-0.353, 1.1, 15.952], [8.503, 2.579, 15.764], [-0.08, 5.864, 13.668], [1.821, 4.165, 14.219], [9.07, 2.628, 11.892], [1.262, 9.231, 17.705]]}, "notes_on_the_results": {"known_limit": "Where our DFT code holds a lanthanide's 4f shell in the core, it uses pslibrary's PAW files with an added f projector. That projector was set by agreement with VASP, so a repeat in VASP isn't wholly independent. "}, "run_times": ["melt and quench of 2 cells with the learned potential PET-MAD, 64 runs (164 atoms): 2,642 to 5,636 s each on 4 vCPUs (AMD EPYC, Intel Xeon).", "r²SCAN relaxation in our DFT code, 128 runs (164 atoms): 145 to 1,518 s each on 16 vCPUs (AMD EPYC, Intel Xeon).", "HSE06 single point in our DFT code, 4 runs (164 atoms): 459 to 726 s each on 16 vCPUs (AMD EPYC)."]}